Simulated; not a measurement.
{"formula": "CaMn2Bi2", "space_group": "P-3m1", "property": "lattice thermal conductivity", "of": {"temperature_K": 600}, "method": {"name": "the phonons' Boltzmann equation with three-phonon, four-phonon and isotope scattering but none by spins, and wave-like tunnelling between branches, on forces from r²SCAN+rVV10", "program": "The DFT code, phono3py 4.13 and FourPhonon 1.3, with our own scripts for the force constants", "known_error": "In our tests near 300 K, some in PBEsol, crystals that were too anharmonic for this method or had imaginary modes came out at 0.3 to 4 times the measured value."}, "notes": ["The crystal is taken as perfectly ordered, and any mixing of its elements on one kind of site, as in a solid solution, would usually lower the conductivity, and greatly if their masses differ widely.", "The forces are those of the antiferromagnetic state that was calculated, at 0 K. Heat that the spins carry is left out, and so is their scattering of phonons. That scattering would lower the lattice's part, above all where the spins are disordered. In our test at 300 K, MnF₂, MnO and MnTe, and NiO and Fe₂O₃ with a U, came out at 0.7 to 1.4 times their measured conductivities, but Cr₂O₃ at 3.4 times.", "Wavevectors q are in the reciprocal axes of the conventional cell.", "The vibrations are calculated without spin–orbit coupling, which can shift them with such heavy atoms.", "The remaining notes are on the crystal's structure and ground state.", "The ground state's two gaps alone don't show whether spin–orbit coupling has inverted the bands.", "Without spin–orbit coupling, the gap in r²SCAN+rVV10 of a compound of Pb, Bi or Po can be far wider than the real one, as it is in PbTe and Bi₂Te₃.", "With spin–orbit coupling a gap in r²SCAN+rVV10 is usually too narrow, unless the bands are inverted, so it needn't be nearer the real one than the gap without.", "r²SCAN+rVV10 can choose the wrong magnetic order, or give one to a crystal that really has none."], "caution": "Some of these results are doubtful; see the notes after them.", "values": {"conductivity_W_per_m_K": null}, "structure": {"cell": {"a": 4.596, "c": 7.561}, "sites": [["Ca", "1a", 0, 0, 0], ["Mn", "2d", "1/3", "2/3", 0.3834], ["Bi", "2d", "1/3", "2/3", 0.7519]], "relaxed_in": "r²SCAN+rVV10", "starting_structure": "a calculated one from the Materials Project"}, "ground_state": {"method": "r²SCAN+rVV10", "program": "dft", "energy_above_hull_meV_per_atom": 8, "magnetic_order": "antiferromagnetic"}, "notes_on_the_results": {"notes": ["The conductivity isn't settled, since in displacements as large as thermal motion's at 600 K the cubic forces are 33.3% of the harmonic ones, and we trust force constants of the lattice at rest only up to 30%. Its phonons' widths are on average 3.0% of their frequencies. The fitted force constants give no imaginary phonon.", "The solution itself came to 1.99 W/(m K), as a mean over directions. That and the figures below may be far off, and count as no values. In our tests, crystals that were too anharmonic mostly came out at 0.4 to 0.9 times their measured conductivities, but CuI at 4 times. The force constants were fitted to the forces in 114 randomly displaced supercells, with Born charges found by perturbation theory with PBEsol+U, on the crystal as relaxed in that, with a U of 3.9 eV on Mn.", "By direction, the solution came to 2.00 W/(m K) in the plane of a and b, and 1.97 along c.", "The heat capacity is 1.49 MJ/(m³ K). In displacements as large as classical thermal motion's, the cubic forces are 33% of the harmonic ones. The strongest bonds set that figure, which says little of a loosely held atom. Over all the modes, most of which carry little heat, the phonons' widths are on average 3.0% of their frequencies, and would be 1.6% without four-phonon scattering. Four-phonon collisions make 29% of the scattering of those that carry the heat.", "Half of the heat is carried by phonons below 40 cm⁻¹, and nine tenths below 68, in a spectrum that reaches 197 and whose widest gap runs from 96 to 132. Half is carried by free paths of over 14 nm, in modes that hold 3.1% of the heat capacity. Half is carried by phonons that are faster than 1.4 km/s, and half by those that live longer than 10 ps. These medians follow whichever modes still carry the heat, so more scattering can raise them.", "By frequency, in steps of 10 cm⁻¹ from zero, the shares of the heat are 4, 16, 11, 20, 21, 14, 5, 4 and 2%, with 3% above 90. By branch, counted from the lowest at each wavevector, the first 6 carry 28, 25, 25, 7, 10 and 2%, and the other 9 together 3%.", "These are the 8 modes with the largest shares of the heat on this mesh of 2,601 wavevectors, each with its number of equivalent wavevectors, its frequency, speed and lifetime, and their joint share: branch 3 at q = (1/17, 0, 0), ×6, 16 cm⁻¹, 3.4 km/s, 47 ps, 3.5%; branch 1 at q = (1/17, 0, 0), ×6, 9 cm⁻¹, 1.9 km/s, 83 ps, 1.9%; branch 1 at q = (0, 1/17, 1/9), ×6, 13 cm⁻¹, 1.9 km/s, 94 ps, 1.9%; branch 2 at q = (1/17, 0, 1/9), ×6, 12 cm⁻¹, 1.8 km/s, 87 ps, 1.7%; branch 3 at q = (0, 0, 1/9), ×2, 16 cm⁻¹, 3.2 km/s, 59 ps, 1.5%; branch 1 at q = (1/17, 0, 1/9), ×6, 11 cm⁻¹, 1.5 km/s, 96 ps, 1.2%; branch 2 at q = (1/17, 0, 0), ×6, 9 cm⁻¹, 2.0 km/s, 46 ps, 1.2%; branch 3 at q = (2/17, 1/17, 0), ×12, 41 cm⁻¹, 2.7 km/s, 17 ps, 1.1%. The modes nearest Γ also stand for the longer waves that the mesh misses, so their shares, and those of the lowest frequencies, depend on the mesh. The four-phonon rates are sampled at random, so the lifetime and share of a mode that is scattered mostly that way can be far off.", "It would be 52% higher without four-phonon scattering, the same with one isotope of each element, and 2% lower by relaxation times, which treat every collision as resisting the flow. Tunnelling between modes gives 5% of it, or 0.10 W/(m K), which is left out of the shares of the heat above. Our own correction for the longest sound waves, which phono3py's mesh samples poorly, gives 7% of the conductivity. In grains of 100 nm, whose walls scatter every phonon, it is 1.57 W/(m K), or 79% as much. That includes 0.10 W/(m K) of tunnelling, which was calculated again with the walls' scattering added to the modes' widths. Of the heat in those grains, tunnelling aside, half is carried below 43 cm⁻¹ and nine tenths below 74, and the lowest three branches carry 74%. Tunnelling isn't calculated again for the mean values without four-phonon scattering and with one isotope of each element, but is held at 0.10 W/(m K).", "By the fitted force constants, the lowest optical mode at Γ is 53 cm⁻¹, moving the atoms mostly perpendicular to c, with 80% of its kinetic energy on Bi and 20% on Mn; and the lowest mode of the waves that double the cell, at L, is 34 cm⁻¹, moving the atoms mostly perpendicular to c, with 75% of its kinetic energy on Bi and 20% on Mn. Under 40 cm⁻¹ the fit can be off by tens of cm⁻¹, and can hide a weak instability. A mode can be low because its atoms are heavy, so these shares needn't show which atom is held most loosely.", "A separate calculation of its harmonic spectrum, by frozen waves, found no imaginary mode at its own wavevectors."]}, "run_times": {"this_property": ["Drawing of randomly displaced supercells: 1 s on 4 vCPUs (AMD EPYC).", "r²SCAN+rVV10 single point, 118 runs (spin-polarised): from 13 s (20 atoms, 3×3×3 k-mesh) to 2.5 min (25 atoms, 48 k-points) on 16 vCPUs, summing to 85 min.", "PBEsol+U single point, 5 runs (5 atoms, spin-polarised): from 6 s (75 k-points) to 25 s (384 k-points) on 4 vCPUs (Intel Xeon), summing to 69 s.", "PBEsol+U relaxation (5 atoms, 196 k-points, spin-polarised, 5 steps): 29 s on 4 vCPUs (Intel Xeon).", "PBEsol+U search for the lowest filling of the orbitals (5 atoms, 36 k-points, spin-polarised, light settings): 9 s on 4 vCPUs (Intel Xeon).", "PBEsol+U single point with band energies, 3 runs (5 atoms, 320 k-points, spin-polarised): from 16 s (bands at 6 k-points) to 34 s (bands at 117 k-points) on 4 vCPUs (Intel Xeon), summing to 67 s.", "PBEsol+U DFPT permittivity and Born charges with their ground state (5 atoms, 320 k-points, 1,014-point k-mesh for the density and further k-points of its own for the field's response, spin-polarised): 71 s on 16 vCPUs (Intel Xeon).", "phono3py and FourPhonon, phonon Boltzmann transport with three-phonon scattering and randomly sampled four-phonon processes, after a fit of force constants to given forces (5 atoms, 2,601 three-phonon q-points): 2.8 min on 16 vCPUs (Intel Xeon).", "Together these used 24 vCPU-hours."]}}